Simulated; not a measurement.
{"formula": "V4Cr3Ni", "space_group": "Pmmm", "property": "electric field gradients and quadrupole couplings", "method": {"name": "r²SCAN", "program": "our DFT code", "known_error": "In our tests on 74 crystals, none a known magnet or with a U, 83 quadrupole couplings lay typically 10% from the measured ones, but small ones can be far off, and in four salts with nearly degenerate d orbitals Fe's Mössbauer splittings were mostly 1.6 to 3 times too large."}, "notes": ["The gradients are for atoms at rest. Vzz is the tensor's principal value of largest size. A coupling is the size of eQVzz/h, for the isotope's tabulated quadrupole moment Q (Stone, IAEA, INDC(NDS)-0833, 2021). A site's number counts its element's sites in the structure's order.", "The gradient at Ni is less sure than the known error says. In our repeats of gradients over 0.3 × 10²¹ V/m² that passed our other checks, our DFT code's and VASP's sizes differed by over a quarter at 17 of 48 sites of Ni and 12 of 44 of Ir, against 4% of all others.", "The gradients are those of the magnetic state, whose order, uneven filling of the orbitals or slight distortion can give a site a gradient or an asymmetry that the structure's symmetry forbids. Where it makes a site's atoms differ, the largest is given. An NQR line leaves out the hyperfine field of that order, which would split it.", "The remaining notes are on the crystal's structure and ground state.", "r²SCAN puts the magnetic metals Cr, Fe and Co too low in energy beside many of their compounds, so one that has been made can seem unstable, most of all where that element is among its competing phases.", "r²SCAN can give a metal moments that are too large, or that the real one lacks, and can choose the wrong order."], "caution": "Some of these results are doubtful; see the notes after them.", "structure": {"cell": {"a": 2.966, "b": 4.121, "c": 8.246}, "sites": [["V", "1a", 0, 0, 0], ["V", "1c", 0, 0, 0.5], ["V", "2r", 0, 0.5, 0.2511], ["Cr", "1f", 0.5, 0.5, 0], ["Cr", "2s", 0.5, 0, 0.2545], ["Ni", "1h", 0.5, 0.5, 0.5]], "relaxed_in": "r²SCAN", "starting_structure": "a calculated one from the Alexandria database"}, "values": {"sites": {"V1": {"Vzz_1e21_V_per_m2": -0.4, "asymmetry": 0.82, "Vzz_axis": "along a", "isotope": "51V", "quadrupole_coupling_size_MHz": 0.506, "highest_NQR_line_MHz": 0.101}, "V2": {"Vzz_1e21_V_per_m2": 2.03, "asymmetry": 0.32, "Vzz_axis": "along b", "isotope": "51V", "quadrupole_coupling_size_MHz": 2.55, "highest_NQR_line_MHz": 0.542}, "V3": {"Vzz_1e21_V_per_m2": 1.35, "asymmetry": 0.08, "Vzz_axis": "along c", "isotope": "51V", "quadrupole_coupling_size_MHz": 1.69, "highest_NQR_line_MHz": 0.362}, "Cr1": {"Vzz_1e21_V_per_m2": -0.6, "asymmetry": 0.29, "isotope": "53Cr", "quadrupole_coupling_size_MHz": 2.16, "highest_NQR_line_MHz": 1.09}, "Cr2": {"Vzz_1e21_V_per_m2": -1.51, "asymmetry": 0.16, "isotope": "53Cr", "quadrupole_coupling_size_MHz": 5.49, "highest_NQR_line_MHz": 2.76}, "Ni": {"Vzz_1e21_V_per_m2": 2.42, "asymmetry": 0.35, "isotope": "61Ni", "quadrupole_coupling_size_MHz": 9.47, "highest_NQR_line_MHz": 4.83}}}, "ground_state": {"method": "r²SCAN", "program": "our DFT code", "energy_above_hull_meV_per_atom": 44, "magnetic_order": "ferrimagnetic"}, "notes_on_the_results": {"notes": ["By Löwdin's projections, V1's d orbitals hold 3.92 electrons, and dxy + dx²−y² − (dxz + dyz)/2 − dz² is −0.06, with z along the axis of Vzz; V2's d orbitals hold 3.96 electrons, and dxy + dx²−y² − (dxz + dyz)/2 − dz² is +0.18, with z along the axis of Vzz; V3's d orbitals hold 3.93 electrons, and dxy + dx²−y² − (dxz + dyz)/2 − dz² is +0.12, with z along the axis of Vzz. These counts move charge from anions to cations, so they compare only between sites with like neighbours, and to about 0.03 electron. A positive imbalance makes Vzz more positive, but uneven p orbitals, which aren't counted, often outweigh it.", "At Cr1, Cr2 and Ni, a coarser mesh of k-points may change the gradient by up to a quarter, or by 0.04 × 10²¹ V/m² where it is small.", "Where the asymmetry is near 1, Vzz's sign and axis say little."]}, "run_times": {"this_property": ["Our DFT code, r²SCAN single point with electric field gradients, 2 runs (8 atoms, spin-polarised): 91 s (1,872 k-points) and 2.3 min (3,724 k-points) on 16 vCPUs (AMD EPYC).", "Our DFT code, r²SCAN single point (8 atoms, 840 k-points, spin-polarised): 26 s on 16 vCPUs (AMD EPYC).", "Together these used 68 vCPU-minutes."]}}